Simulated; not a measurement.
{"series": "Crystals of M(C11H19N2)2(NtBu)2 (C11H19N2 is CC(C)(C)c1cc(C(C)(C)C)[n-]n1; NtBu is CC(C)(C)[N-2])", "what_changes": "the metal M, or the crystal's form", "about": "These values are gathered from the members' own records, and the series may have further members that aren't given here. A pair of members is compared in the methods that have both. The methods disagree on it if two put it in opposite orders, each by more than any stated margin, and it's otherwise too close to tell if one is within that margin. Signs are counted likewise. A percentage is null where the mean size is within the margin. Agreement between methods doesn't show that they're right.", "quantities": [{"quantity": "the static energy of sublimation, in kJ/mol", "methods_and_checks": ["Plane-wave PAW DFT in VASP 6.6.1, at 520 eV, without spin–orbit coupling. rev-vdW-DF2 relaxed the crystal, with its cell and in its starting symmetry unless a mode at Γ proved clearly unstable, and the free molecule. r²SCAN-D4, r²SCAN+rVV10 and, in all but the dearest crystals, PBE0-D4 are single points on those structures. The compound is taken to stay this crystal and to evaporate whole: melting, other crystal forms, the loss of a ligand and decomposition weren't calculated, so a value doesn't show that it can be sublimed. In a check against measurements, rev-vdW-DF2 met our marks for enthalpies and temperatures, but missed our mark for changes between like compounds. They're mostly halides, carbonyls, cyclopentadienyls and β-diketonates, with no amide or alkoxide. Some vibrations, single points and gases' shapes were redone after its first scores. On 69 measured crystals the enthalpy's mean error was 13% in rev-vdW-DF2, 13% in r²SCAN-D4, 19% in r²SCAN+rVV10 and 11% in PBE0-D4, with biases of +8%, +3%, +17% and +3%. Part of that is the measurements', as two of one compound differ by 13% on average, in the 39 that have several. In rev-vdW-DF2 the change between 92 like pairs was off by 14 kJ/mol (81% of its mean size), with the right sign in 40 of the 53 changes of 10 kJ/mol or more. On 29, the kelvins at which a measured pressure is reached were off by 8%, 12%, 8% and 12%, in that order of methods, and the pressures by a mean 1.0, 1.6, 1.0 and 1.7 powers of ten. For the 16 metal-organics, hypothetical packings included, log10 of the calculated pressure over the measured one averaged +1.2, +1.9, +0.1 and +2.4, and 9 M(acac)3's entropies of sublimation were 12 to 20% too high, which r²SCAN+rVV10's high enthalpies offset. Hypothetical packings were off by 24% in 25 enthalpies and 15% in 6 temperatures, in rev-vdW-DF2. The worst temperature, ZrBr4's, was off by -44%."], "members": [{"member": "Mo(C11H19N2)2(NtBu)2 in P2_1/c, COD 7006911", "rev-vdW-DF2": 152.7, "r²SCAN-D4": 130.0, "r²SCAN+rVV10": 154.0, "PBE0-D4": 124.8}, {"member": "W(C11H19N2)2(NtBu)2 in P2_1/c, COD 7006912", "rev-vdW-DF2": 152.1, "r²SCAN-D4": 129.9, "r²SCAN+rVV10": 153.6, "PBE0-D4": 125.4}], "agreement": {"margin": 2.0, "all methods": {"on_each_member's_sign": {"agree": 2, "disagree": 0}, "on_each_pair's_order": {"agree": 0, "disagree": 0, "too_close_to_tell": 1}}, "r²SCAN-D4 against rev-vdW-DF2": {"on_each_member's_sign": {"agree": 2, "disagree": 0}, "on_each_pair's_order": {"agree": 0, "disagree": 0, "too_close_to_tell": 1}, "mean_difference": -22.4, "mean_absolute_difference_as_percent_of_the_mean_size": 14.7, "mean_absolute_difference_in_changes_between_members_as_percent_of_their_mean_size": null}, "r²SCAN+rVV10 against rev-vdW-DF2": {"on_each_member's_sign": {"agree": 2, "disagree": 0}, "on_each_pair's_order": {"agree": 0, "disagree": 0, "too_close_to_tell": 1}, "mean_difference": 1.4, "mean_absolute_difference_as_percent_of_the_mean_size": 0.9, "mean_absolute_difference_in_changes_between_members_as_percent_of_their_mean_size": null}, "PBE0-D4 against rev-vdW-DF2": {"on_each_member's_sign": {"agree": 2, "disagree": 0}, "on_each_pair's_order": {"agree": 0, "disagree": 0, "too_close_to_tell": 1}, "mean_difference": -27.3, "mean_absolute_difference_as_percent_of_the_mean_size": 17.9, "mean_absolute_difference_in_changes_between_members_as_percent_of_their_mean_size": null}}}]}